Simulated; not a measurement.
{"title": "an adsorbed MoCl taking Cl from the terrace, and leaving as MoCl₂, on Mo(110) with 4 Cl on the cell's terrace", "sort": "a metal adatom's uptake of a ligand, and its desorption", "process": "chemical etching, by neutral molecules or atoms in a vacuum, with no ions, light or solvent", "equation": "*MoCl + *Cl → MoCl₂(g)", "notation": "A star marks an atom or group that is bound to the metal, and (g) one molecule in the gas. The adatom is written with every ligand that touches it, whether or not that also touches the terrace.", "surface": "Mo(110), with one Mo adatom as *MoCl, and 4 further Cl on the terrace in each cell (3.6 per nm²). A learned potential relaxed 240 arrangements, and DFT 3 of the lowest that have just those ligands on the adatom, a further Cl near it and a whole terrace. The lowest that kept those ligands and the terrace in DFT is used, and another form may be lower.", "series": [{"series": "A metal's adatom takes a ligand from the terrace and desorbs (the element that it takes: Cl; the atoms of that element that it already has: 1; its other ligands, which are O atoms: 0; the atoms of that element on the cell's terrace: 4)", "what_changes": "the metal and its face", "here": "Mo on Mo(110)"}, {"series": "A metal's adatom takes a ligand from the terrace and desorbs (the metal and its face: Mo on Mo(110); the atoms of that element that it already has: 1; its other ligands, which are O atoms: 0; the atoms of that element on the cell's terrace: 4)", "what_changes": "the element that it takes", "here": "Cl"}, {"series": "A metal's adatom takes a ligand from the terrace and desorbs (the metal and its face: Mo on Mo(110); the element that it takes: Cl; its other ligands, which are O atoms: 0; the atoms of that element on the cell's terrace: 4)", "what_changes": "the atoms of that element that it already has", "here": 1}, {"series": "A metal's adatom takes a ligand from the terrace and desorbs (the metal and its face: Mo on Mo(110); the element that it takes: Cl; the atoms of that element that it already has: 1; the atoms of that element on the cell's terrace: 4)", "what_changes": "its other ligands, which are O atoms", "here": 0}, {"series": "A metal's adatom takes a ligand from the terrace and desorbs (the metal and its face: Mo on Mo(110); the element that it takes: Cl; the atoms of that element that it already has: 1; its other ligands, which are O atoms: 0)", "what_changes": "the atoms of that element on the cell's terrace", "here": 4}], "method": {"slab": "The slab was cut from the bulk crystal, with 4 atomic layers. The lowest 2 are held at the bulk's places. For this record DFT relaxed all but the 32 held atoms of the slab's 70 (Mo₆₅Cl₅), in a periodic cell of 10.89 by 10.89 Å at 109° (1.12 nm²) that is 22.5 Å high.", "dft": "Plane-wave PAW DFT, with a cutoff of 510 eV (around which the plane waves fade out), a 3×3 mesh of k-points centred on Γ, Gaussian smearing of 0.2 eV and a dipole correction. Each gas is one molecule in a box, at the same cutoff. Structures were converged on r²SCAN+rVV10's own forces, to 0.03 eV/Å unless a doubt says otherwise, by our optimiser, in which a learned potential only chooses the next point. Each energy is then a single point with a search for lower electronic states, magnetic ones included. The values in rev-vdW-DF2 and RPBE are such single points on r²SCAN+rVV10's structures, and not those methods' own minima or saddles. RPBE has no dispersion term, so can put a state that dispersion binds, as it does a large adsorbed molecule, far too high.", "search": "Paths were searched with the potential PET-MAD (PET-MAD-S 1.6, learned from r²SCAN without spin), with D3(BJ) added. From 4 choices of reacting atoms it relaxed 409 poses with the bonds half made, tried to climb from 45 of them to saddles, and drove the bonds from 40 other starts, and found 21 paths, repeats included. The choices were of these sorts: with Cl pulled along the terrace; with Cl pulled off the terrace. 2 of the lowest paths were then tried in DFT. Each saddle has a negative curvature in DFT, and was followed down on both sides. A lower path, or another reaction altogether, may exist. Beside those counts, a second search from 63 new starts, with another learned potential, offered DFT one further path. A further search with the first potential set a terrace's Cl down all around the group, and pulled it in from 8 places where it came to rest. DFT's choice at that stage came from this last search, and the count of DFT's tries is of its paths alone. The path from those searches leaves out a move of over 1 Å on the terrace. So a learned potential tried 261 hops, turns and uptakes, in search of a whole route, with any minima that the terrace's symmetry or an exchange of like atoms relates taken as one. DFT sized 1 route, by a few steps of relaxation at new minima, and across the proposed modes of new saddles. The record gives the best that DFT then followed, with each saddle converged and followed down on both sides. Not every saddle's vibrations were calculated, and at those without, only a few directions were tested for a second negative curvature.", "zero_point_terms": "They are harmonic, from the vibrations of 9 atoms at and around the reacting bonds, with all the others held.", "warnings": "The optimiser's points go through the program's interface for dynamics, which can warn of a trajectory's energy whenever the search jumps to an unrelated structure. A real change of electronic state at a given structure shows against its single point, and is then listed as a doubt."}, "known_errors": ["This sort of step hasn't been checked against measurements. In a related check of 14 measured bonds of H, O, Cl and I atoms to metals, r²SCAN+rVV10 overbound by a mean 12% (28% in the four with a halogen), where RPBE erred by 5%.", "In 25 such steps whose site and path were searched again, from other seeds and harder, the barrier moved by a mean 0.09 eV (16%). It fell by 0.1 to 0.2 eV in four, and rose by 0.1 to 0.5 eV in six. ", "Energies are electronic ones, extrapolated to no smearing, with no zero-point, thermal or entropy terms and no spin–orbit coupling. They hold for this slab and coverage, and the slab's size wasn't varied for this case.", "The adatom stands for one that a step edge, an ion or earlier etching has supplied, and the cost of making it isn't included. Real metals often etch through a thicker reacted layer, or as dimers and trimers, which weren't calculated."], "doubts": ["The leaving molecule has an open shell, for which semilocal DFT without spin–orbit coupling is less sure. That bears only on the energies to the gas."], "reacting_bonds": {"mechanism_searched": "The adatom binds one more Cl, which may also stay bound to the terrace. The path ends at the adsorbed MoCl₂, if that has a minimum, and the desorption is then given only as an energy.", "bonds_to_form": ["Mo65–Cl67"], "bonds_free_to_break_or_stay": ["Mo49–Cl67", "Mo61–Cl67", "Mo64–Cl67"]}, "outcome": "Three saddles were found on the path. The step's largest rise is from the surface before the step to the products apart. At the path's end the new ligand is on 3 terrace atoms.", "values": [{"quantity": "barrier", "definition": "The energy of saddle 3 less that of the surface before the step. It's the path's largest rise from a minimum to a later saddle.", "eV": {"r²SCAN+rVV10": 0.29, "rev-vdW-DF2": 0.26, "RPBE": 0.3}, "agreement": "The slab's 2 methods with dispersion span 0.03 eV, or 10% of r²SCAN+rVV10's value.", "zero_point_term_to_add_eV": {"r²SCAN+rVV10": -0.02}}, {"quantity": "reverse barrier", "definition": "The energy of saddle 3 less that of the path's end. It's the largest such rise on the way back from the path's end, from a minimum that has the new bond, and before any clearly lower one that lacks it.", "eV": {"r²SCAN+rVV10": 0.09, "rev-vdW-DF2": 0.06, "RPBE": 0.06}, "agreement": "The slab's 2 methods with dispersion span 0.03 eV.", "zero_point_term_to_add_eV": {"r²SCAN+rVV10": -0.01}}, {"quantity": "largest rise", "definition": "Each method's own largest rise from one state to a later one, between the reactants and the products, among the states that it calculated. In r²SCAN+rVV10 it's from the surface before the step to the products apart.", "eV": {"r²SCAN+rVV10": 5.62, "rev-vdW-DF2": 5.91, "RPBE": 4.21}, "agreement": "The slab's 2 methods with dispersion span 0.29 eV, or 5% of r²SCAN+rVV10's value.", "zero_point_term_to_add_eV": {"r²SCAN+rVV10": -0.05}}, {"quantity": "reaction energy", "definition": "The energy of the products apart less that of the surface before the step. It's negative where the step releases energy. The surface after is the lowest of 4 relaxed forms.", "eV": {"r²SCAN+rVV10": 5.62, "rev-vdW-DF2": 5.91, "RPBE": 4.21}, "agreement": "The slab's 2 methods with dispersion agree on the sign, and span 0.29 eV, or 5% of r²SCAN+rVV10's value. RPBE, without dispersion, has the same sign as r²SCAN+rVV10.", "zero_point_term_to_add_eV": {"r²SCAN+rVV10": -0.05}}, {"quantity": "reaction energy before anything leaves", "definition": "The energy of the path's end less that of the surface before the step. The path's end may not be the adsorbed product's lowest form.", "eV": {"r²SCAN+rVV10": 0.21, "rev-vdW-DF2": 0.21, "RPBE": 0.24}, "agreement": "The slab's 2 methods with dispersion agree on the sign, and span 0.00 eV, or 0% of r²SCAN+rVV10's value. RPBE, without dispersion, has the same sign as r²SCAN+rVV10.", "zero_point_term_to_add_eV": {"r²SCAN+rVV10": -0.01}}, {"quantity": "desorption energy of what leaves", "definition": "The energy of the products apart less that of the path's end. It includes the surface's relaxation afterwards, and no barrier to it was searched for. The path's end may not be the adsorbed product's lowest form.", "eV": {"r²SCAN+rVV10": 5.41, "rev-vdW-DF2": 5.7, "RPBE": 3.97}, "agreement": "The slab's 2 methods with dispersion agree on the sign, and span 0.29 eV, or 5% of r²SCAN+rVV10's value. RPBE, without dispersion, has the same sign as r²SCAN+rVV10.", "zero_point_term_to_add_eV": {"r²SCAN+rVV10": -0.04}}, {"quantity": "reaction energy to the lowest adsorbed product found", "definition": "The energy of the lowest adsorbed product of a separate search, to which no path is given, less that of the surface before the step. In it the adatom is on 4 terrace atoms, and has Cl at 2.37 Å (on 1 terrace atom) and Cl at 2.38 Å (on 1 terrace atom).", "eV": {"r²SCAN+rVV10": -0.16, "rev-vdW-DF2": -0.23, "RPBE": -0.31}, "agreement": "The slab's 2 methods with dispersion agree on the sign, and span 0.07 eV, or 44% of r²SCAN+rVV10's value. RPBE, without dispersion, has the same sign as r²SCAN+rVV10."}, {"quantity": "desorption energy from the lowest adsorbed product found", "definition": "The energy of the products apart less that of this adsorbed product. No barrier to it was searched for.", "eV": {"r²SCAN+rVV10": 5.78, "rev-vdW-DF2": 6.14, "RPBE": 4.53}, "agreement": "The slab's 2 methods with dispersion agree on the sign, and span 0.36 eV, or 6% of r²SCAN+rVV10's value. RPBE, without dispersion, has the same sign as r²SCAN+rVV10."}], "rate_constants": {"about": "log₁₀ of rates in s⁻¹ over one saddle at one site, by harmonic transition-state theory. Each takes its method's energies, and r²SCAN+rVV10's quantum vibrations of the atoms that the zero-point terms cover, with those under 50 cm⁻¹ raised to that. The spread is that of the methods with dispersion. It isn't the whole error, since tunnelling, other paths, anharmonic motion and the other atoms' entropy are left out. None is given where a barrier is too low for the theory, or from a molecule that the method binds by under 3kT. They haven't been checked against measurements, and aren't rates of growth or etching.", "tables": [{"of": "From the surface before the step over saddle 3. The products lie above this saddle, so the whole step can be far slower.", "rates": [{"celsius": 25, "log10_per_second": {"r²SCAN+rVV10": 8.0, "rev-vdW-DF2": 8.5, "RPBE": 7.8}, "spread_in_decades": 0.5}, {"celsius": 250, "log10_per_second": {"r²SCAN+rVV10": 10.1, "rev-vdW-DF2": 10.4, "RPBE": 10.0}, "spread_in_decades": 0.3}, {"celsius": 600, "log10_per_second": {"r²SCAN+rVV10": 11.2, "rev-vdW-DF2": 11.4, "RPBE": 11.2}, "spread_in_decades": 0.2}]}, {"of": "Backwards from the path's end over saddle 3.", "rates": [{"celsius": 25, "log10_per_second": {"r²SCAN+rVV10": 11.1, "rev-vdW-DF2": 11.6, "RPBE": 11.5}, "spread_in_decades": 0.5}, {"celsius": 250, "log10_per_second": {"r²SCAN+rVV10": 11.7, "rev-vdW-DF2": 12.0, "RPBE": 11.9}, "spread_in_decades": 0.3}, {"celsius": 600, "log10_per_second": {"r²SCAN+rVV10": 12.0, "rev-vdW-DF2": 12.2, "RPBE": 12.2}, "spread_in_decades": 0.2}]}]}, "notes": ["In the surface after the step the other adsorbed Cl atoms are in the lowest arrangement that was relaxed for this record, so the energies to the gas include their rearranging."], "states": {"about": "All of these are r²SCAN+rVV10's, unless a key names another method. An atom's number is its place in the cell, and a bonded neighbour is any atom within about 1.3 times the sum of the covalent radii, which at a saddle can be a mere contact. Energies count from the surface before the step, with any arriving gas far away. An imaginary wavenumber is from DFT's curvature along a direction that the optimiser's model gave, so its size is a lower limit. Atoms' moments are Hirshfeld's. Where a molecule has no bound empty level, its LUMO is a state of its box. A d band's centre is taken from 10 eV below the Fermi level to 5 eV above. The dipole is the whole cell's, and is positive where its positive end is on top.", "in_order": [{"state": "the surface before the step", "is": "a minimum", "energy_eV": 0.0, "lengths_Å": {"Mo65–Cl67": 5.07, "Mo49–Cl67": 4.01, "Mo61–Cl67": 2.57, "Mo64–Cl67": 2.51}, "bonded_neighbours_Å": {"Mo49": "11 Mo at 2.61 to 3.18", "Mo61": "Cl67 2.57, 10 Mo at 2.64 to 3.15", "Mo64": "Cl67 2.51, 10 Mo at 2.57 to 3.18", "Mo65": "Mo52 2.39, Mo53 2.40, Mo56 2.63, Mo49 3.02, Cl66 2.45", "Cl67": "Mo64 2.51, Mo61 2.57, Mo60 2.59"}, "bader_charges_e": {"Mo49": 0.04, "Mo61": 0.15, "Mo64": 0.16, "Mo65": 0.2, "Cl67": -0.64}, "work_function_eV": 4.47, "d_band_centres_from_the_fermi_level_eV": {"Mo49": -0.31, "Mo61": -0.49, "Mo64": -0.42, "Mo65": -0.02}, "dipole_e_Å": 0.2}, {"state": "the path's start", "is": "a minimum", "energy_eV": 0.0, "lengths_Å": {"Mo65–Cl67": 5.07, "Mo49–Cl67": 4.01, "Mo61–Cl67": 2.57, "Mo64–Cl67": 2.51}}, {"state": "saddle 1", "is": "a saddle", "energy_eV": 0.2, "lengths_Å": {"Mo65–Cl67": 4.96, "Mo49–Cl67": 3.97, "Mo61–Cl67": 2.56, "Mo64–Cl67": 2.5}, "angles_deg": {"Mo49–Cl67–Mo65": 37, "Mo61–Cl67–Mo65": 77, "Mo64–Cl67–Mo65": 59}, "imaginary_wavenumber_per_cm": 49, "bonded_neighbours_Å": {"Mo49": "11 Mo at 2.62 to 3.18", "Mo61": "Cl67 2.56, 10 Mo at 2.63 to 3.15", "Mo64": "Cl67 2.50, 10 Mo at 2.56 to 3.18", "Mo65": "Mo52 2.39, Mo53 2.41, Mo56 2.66, Mo49 2.96, Cl66 2.42", "Cl67": "Mo64 2.50, Mo61 2.56, Mo60 2.61"}, "bader_charges_e": {"Mo49": 0.03, "Mo61": 0.15, "Mo64": 0.15, "Mo65": 0.22, "Cl67": -0.63}, "work_function_eV": 4.55, "dipole_e_Å": 0.15, "other_bonds_since_the_reactants": "Mo54–Cl70 parted"}, {"state": "intermediate 1", "is": "a minimum", "energy_eV": 0.13, "lengths_Å": {"Mo65–Cl67": 4.81, "Mo49–Cl67": 3.9, "Mo61–Cl67": 2.52, "Mo64–Cl67": 2.51}, "other_bonds_since_the_reactants": "Mo60–Cl70 formed, and Mo54–Cl70 parted"}, {"state": "saddle 2", "is": "a saddle", "energy_eV": 0.27, "lengths_Å": {"Mo65–Cl67": 4.02, "Mo49–Cl67": 3.22, "Mo61–Cl67": 2.46, "Mo64–Cl67": 2.54}, "angles_deg": {"Mo49–Cl67–Mo65": 46, "Mo61–Cl67–Mo65": 101, "Mo64–Cl67–Mo65": 77}, "imaginary_wavenumber_per_cm": 64, "bonded_neighbours_Å": {"Mo49": "11 Mo at 2.62 to 3.18", "Mo61": "Cl67 2.46, 10 Mo at 2.62 to 3.18", "Mo64": "Cl67 2.54, 10 Mo at 2.57 to 3.18", "Mo65": "Cl66 2.40, Mo52 2.40, Mo53 2.40, Mo56 2.63, Mo49 2.92", "Cl67": "Mo61 2.46, Mo64 2.54"}, "bader_charges_e": {"Mo49": 0.07, "Mo61": 0.21, "Mo64": 0.16, "Mo65": 0.27, "Cl67": -0.63}, "work_function_eV": 4.58, "dipole_e_Å": 0.13, "other_bonds_since_the_reactants": "Mo60–Cl70 formed, and Mo54–Cl70 and Mo60–Cl67 parted"}, {"state": "intermediate 2", "is": "a minimum", "energy_eV": 0.17, "lengths_Å": {"Mo65–Cl67": 3.55, "Mo49–Cl67": 2.61, "Mo61–Cl67": 2.45, "Mo64–Cl67": 2.61}, "bonded_neighbours_Å": {"Mo49": "Cl67 2.61, 11 Mo at 2.64 to 3.22", "Mo61": "Cl67 2.45, 10 Mo at 2.60 to 3.17", "Mo64": "10 Mo at 2.57 to 3.18, Cl67 2.61", "Mo65": "Mo53 2.38, Mo52 2.42, Mo56 2.64, Mo49 2.89, Cl66 2.40", "Cl67": "Mo61 2.45, Mo64 2.61, Mo49 2.61"}, "bader_charges_e": {"Mo49": 0.16, "Mo61": 0.2, "Mo64": 0.12, "Mo65": 0.29, "Cl67": -0.65}, "work_function_eV": 4.51, "dipole_e_Å": 0.18, "other_bonds_since_the_reactants": "Mo60–Cl70 formed, and Mo54–Cl70 and Mo60–Cl67 parted"}, {"state": "saddle 3", "is": "a saddle", "energy_eV": 0.29, "lengths_Å": {"Mo65–Cl67": 3.03, "Mo49–Cl67": 2.6, "Mo61–Cl67": 2.55, "Mo64–Cl67": 2.66}, "angles_deg": {"Mo49–Cl67–Mo65": 58, "Mo61–Cl67–Mo65": 120, "Mo64–Cl67–Mo65": 89}, "imaginary_wavenumber_per_cm": 103, "bonded_neighbours_Å": {"Mo49": "Cl67 2.60, 11 Mo at 2.62 to 3.18", "Mo61": "Cl67 2.55, 10 Mo at 2.62 to 3.19", "Mo64": "10 Mo at 2.58 to 3.17, Cl67 2.66", "Mo65": "Mo52 2.38, Mo53 2.48, Mo49 2.74, Mo56 2.90, Cl66 2.39", "Cl67": "Mo61 2.55, Mo49 2.60, Mo64 2.66"}, "bader_charges_e": {"Mo49": 0.15, "Mo61": 0.16, "Mo64": 0.1, "Mo65": 0.33, "Cl67": -0.66}, "work_function_eV": 4.44, "dipole_e_Å": 0.22, "other_bonds_since_the_reactants": "Mo60–Cl70 formed, and Mo54–Cl70 and Mo60–Cl67 parted"}, {"state": "the path's end", "is": "a minimum", "energy_eV": 0.21, "lengths_Å": {"Mo65–Cl67": 2.62, "Mo49–Cl67": 2.63, "Mo61–Cl67": 2.68, "Mo64–Cl67": 2.7}, "bonded_neighbours_Å": {"Mo49": "11 Mo at 2.61 to 3.20, Cl67 2.63", "Mo61": "10 Mo at 2.64 to 3.20, Cl67 2.68", "Mo64": "10 Mo at 2.61 to 3.20, Cl67 2.70", "Mo65": "Mo52 2.36, Mo49 2.61, Mo53 2.65, Mo56 3.12, Cl66 2.40, Cl67 2.62", "Cl67": "Mo65 2.62, Mo49 2.63, Mo61 2.68, Mo64 2.70"}, "bader_charges_e": {"Mo49": 0.16, "Mo61": 0.12, "Mo64": 0.1, "Mo65": 0.38, "Cl67": -0.67}, "work_function_eV": 4.37, "dipole_e_Å": 0.27, "other_bonds_since_the_reactants": "Mo60–Cl70 formed, and Mo54–Cl70 and Mo60–Cl67 parted"}, {"state": "the surface after the step", "is": "a minimum", "bonded_neighbours_Å": {"Mo49": "10 Mo at 2.64 to 3.15", "Mo61": "Cl69 2.57, 10 Mo at 2.63 to 3.14", "Mo64": "Cl69 2.49, 10 Mo at 2.58 to 3.17"}, "bader_charges_e": {"Mo49": -0.03, "Mo61": 0.11, "Mo64": 0.17}, "work_function_eV": 4.56, "dipole_e_Å": 0.17}, {"state": "the leaving gas", "is": "a molecule of MoCl₂", "lengths_Å": {"Mo65–Cl67": 2.26}, "bonded_neighbours_Å": {"Mo65": "Cl67 2.26, Cl66 2.26", "Cl67": "Mo65 2.26"}, "bader_charges_e": {"Mo65": 1.13, "Cl67": -0.56}, "moments_muB": {"molecule": 4.0, "Mo65": 3.76, "Cl66": 0.12, "Cl67": 0.12}, "homo_lumo_gap_eV": {"r²SCAN+rVV10": 1.26}}]}, "structures": {"about": "Positions in Å of the reacting groups and the atoms that hold them, with the vacuum along +z. The minima and saddles are r²SCAN+rVV10's. The slab is periodic in its plane, so two bonded atoms may be printed a cell apart.", "the path's start": "Mo49 3.63 5.17 12.63; Mo52 4.55 2.59 12.59; Mo53 6.34 5.14 12.59; Mo56 7.29 2.56 12.75; Mo60 10.01 2.64 12.58; Mo61 0.99 5.13 12.65; Mo64 1.86 2.53 12.65; Mo65 5.62 3.74 14.40; Cl66 7.53 2.46 15.28; Cl67 0.56 3.48 14.57", "saddle 1": "Mo49 3.61 5.18 12.63; Mo52 4.54 2.58 12.59; Mo53 6.34 5.13 12.59; Mo56 7.25 2.58 12.76; Mo60 9.98 2.66 12.60; Mo61 0.99 5.14 12.65; Mo64 1.87 2.52 12.64; Mo65 5.53 3.78 14.41; Cl66 7.45 2.61 15.32; Cl67 0.59 3.48 14.57", "saddle 2": "Mo49 3.61 5.19 12.64; Mo52 4.54 2.59 12.58; Mo53 6.34 5.14 12.58; Mo56 7.20 2.61 12.80; Mo60 9.92 2.58 12.60; Mo61 0.91 5.14 12.65; Mo64 1.87 2.55 12.63; Mo65 5.50 3.82 14.40; Cl66 7.27 2.55 15.41; Cl67 1.50 3.94 14.72", "saddle 3": "Mo49 3.62 5.20 12.66; Mo52 4.56 2.52 12.55; Mo53 6.31 5.12 12.61; Mo56 7.22 2.61 12.73; Mo60 9.92 2.60 12.61; Mo61 0.92 5.16 12.64; Mo64 1.87 2.56 12.62; Mo65 5.21 3.83 14.43; Cl66 7.16 2.79 15.33; Cl67 2.22 4.26 14.64", "the path's end": "Mo49 3.67 5.20 12.65; Mo52 4.56 2.48 12.54; Mo53 6.31 5.12 12.63; Mo56 7.22 2.63 12.70; Mo60 9.93 2.60 12.61; Mo61 0.96 5.16 12.62; Mo64 1.86 2.56 12.62; Mo65 4.93 3.80 14.47; Cl66 7.07 3.07 15.25; Cl67 2.35 4.21 14.71"}, "run_times": ["search for an adatom's site with the learned potential PET-MAD and D3(BJ), 2 runs (70 atoms): 342 to 431 s each on 16 vCPUs (AMD EPYC, Intel Xeon).", "r²SCAN+rVV10 relaxation, with the learned potential PET-MAD choosing the steps, 14 runs (67 to 70 atoms): 128 to 245 s each on 16 vCPUs (AMD EPYC, AMD EPYC 9755, Intel Xeon).", "r²SCAN+rVV10 single point, with a search for lower electronic states, 27 runs (67 to 70 atoms): 517 to 1,926 s each on 16 vCPUs (AMD EPYC, AMD EPYC 9755, Intel Xeon).", "r²SCAN+rVV10 relaxations of a molecule in the DFT code, from several shapes and spins (3 atoms): 1,326 s on 8 vCPUs (AMD EPYC).", "starts for a second search with the learned potential PET-MAD and D3(BJ), 2 runs (70 atoms): 319 to 361 s each on 8 vCPUs (AMD EPYC).", "searches for saddles and their ends with a learned potential, and not DFT, 7 runs (70 atoms): 53 to 116 s each on one shared H100.", "single points on a second search's paths with the learned potential PET-MAD and D3(BJ), 2 runs (70 atoms): 34 to 46 s each on 4 vCPUs (AMD EPYC).", "search for the step's paths with the learned potential PET-MAD and D3(BJ), 2 runs (70 atoms): 1,764 to 2,217 s each on 16 vCPUs (AMD EPYC, Intel Xeon).", "r²SCAN+rVV10 search for saddles and their ends in the DFT code, with the learned potential PET-MAD choosing the steps, 3 runs (70 atoms): 2,075 to 8,307 s each on 16 vCPUs (AMD EPYC 9755, Intel Xeon).", "relaxations with the learned potential PET-MAD and D3(BJ) (67 atoms): 284 s on 8 vCPUs (AMD EPYC).", "r²SCAN+rVV10 relaxation of a molecule in the DFT code, with the learned potential PET-MAD choosing the steps, 3 runs (3 atoms): 74 to 464 s each on 8 vCPUs (AMD EPYC).", "r²SCAN+rVV10 single point of a molecule in the DFT code, with a search for lower electronic states, 2 runs (3 atoms): 34 to 42 s each on 8 vCPUs (AMD EPYC, Intel Xeon).", "rev-vdW-DF2 single point of a molecule in the DFT code, with a search for lower electronic states (3 atoms): 34 s on 8 vCPUs (Intel Xeon).", "RPBE single point of a molecule in the DFT code, with a search for lower electronic states (3 atoms): 8 s on 8 vCPUs (AMD EPYC).", "rev-vdW-DF2 single point, with a search for lower electronic states, 3 runs (70 atoms): 258 to 480 s each on 16 vCPUs (AMD EPYC, AMD EPYC 9755).", "RPBE single point, with a search for lower electronic states, 3 runs (70 atoms): 334 to 536 s each on 16 vCPUs (AMD EPYC 9755, Intel Xeon).", "rev-vdW-DF2 single points on 4 structures in the DFT code, with a search for lower electronic states (70 atoms): 1,302 s on 16 vCPUs (Intel Xeon).", "RPBE single points on 4 structures in the DFT code, with a search for lower electronic states (70 atoms): 1,062 s on 16 vCPUs (AMD EPYC).", "r²SCAN+rVV10 force constants by finite differences in the DFT code, 13 runs (67 to 70 atoms): 1,081 to 4,274 s each on 16 vCPUs (AMD EPYC, AMD EPYC 9755, Intel Xeon, Intel Xeon 6975P-C).", "r²SCAN+rVV10 force constants by finite differences in the DFT code (3 atoms): 144 s on 8 vCPUs (Intel Xeon).", "search for paths from an adatom's other sides with the learned potential PET-MAD and D3(BJ) (70 atoms): 1,477 s on 16 vCPUs (AMD EPYC).", "rev-vdW-DF2 single points on 3 structures in the DFT code, with a search for lower electronic states (70 atoms): 1,665 s on 16 vCPUs (Intel Xeon).", "RPBE single points on 3 structures in the DFT code, with a search for lower electronic states (70 atoms): 789 s on 16 vCPUs (AMD EPYC).", "relaxations with a learned potential, and not DFT (70 atoms): 1 s on one shared H100.", "r²SCAN+rVV10 rough relaxation of a proposed saddle across its mode in the DFT code, with the learned potential PET-MAD choosing the steps, 3 runs (70 atoms): 151 to 184 s each on 16 vCPUs (AMD EPYC 9755).", "r²SCAN+rVV10 rough relaxation of a proposed minimum in the DFT code, with the learned potential PET-MAD choosing the steps, 2 runs (70 atoms): 152 to 161 s each on 16 vCPUs (AMD EPYC 9755).", "rev-vdW-DF2 single points on 5 structures in the DFT code, with a search for lower electronic states (70 atoms): 2,558 s on 16 vCPUs (AMD EPYC 9755).", "RPBE single points on 5 structures in the DFT code, with a search for lower electronic states (70 atoms): 1,932 s on 16 vCPUs (Intel Xeon 6975P-C)."]}